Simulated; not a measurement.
{"formula": "Cu3InO6", "space_group": "Cmmm", "property": "Bader charges", "method": {"name": "r²SCAN, with Bader's analysis of the density", "program": "our DFT code", "known_error": "In our tests on over 100 crystals, our DFT code's and VASP's mean charges of an element differed by 0.01 e in the median, and by about 0.3 e at most, in perchlorates, where our DFT code's match a calculation with all the electrons."}, "notes": ["Sites are numbered by element in the order of the structure's list, and are given only where an element's atoms differ by 0.05 e or more.", "A Bader charge is not an oxidation state: in a salt it's usually smaller, and in an alloy it also counts how the atoms share the space.", "Our own script averages the atoms' charges, and gives any maximum of the density on a bond between two like atoms of a non-metal or metalloid to those atoms.", "The remaining notes are on the crystal's structure and ground state.", "r²SCAN can choose the wrong magnetic order, or give one to a crystal that really has none."], "caution": "The crystal's structure or ground state is in some doubt; see the notes after the results.", "values": {"mean_charges_e": {"Cu": 1.39, "In": 1.98, "O": -1.03}, "charges_of_unlike_sites_e": {"Cu1": 1.26, "Cu2": 1.46, "O1": -1.11, "O2": -0.98}, "mean_basin_volumes_Å3": {"Cu": 8.7, "In": 11.2, "O": 11.1}}, "structure": {"cell": {"a": 6.859, "b": 9.628, "c": 3.141}, "sites": [["Cu", "2a", 0, 0, 0], ["Cu", "4f", 0.25, 0.25, 0.5], ["In", "2b", 0.5, 0, 0], ["O", "4j", 0, 0.3475, 0.5], ["O", "8p", 0.1938, 0.1276, 0]], "relaxed_in": "r²SCAN", "starting_structure": "a calculated one from the Alexandria database"}, "ground_state": {"method": "r²SCAN", "program": "our DFT code", "energy_above_hull_meV_per_atom": 40, "magnetic_order": "antiferromagnetic"}, "notes_on_the_results": {"notes": ["The remaining notes are on the crystal's structure and ground state.", "Without a U, the gap in r²SCAN of a compound with moments on an open d shell can be several times too narrow."]}, "run_times": {"this_property": ["Our DFT code, r²SCAN single point with Bader charges (20 atoms, 192 k-points, spin-polarised): 22 s on 16 vCPUs (AMD EPYC)."]}}